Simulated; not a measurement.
{"formula": "Cd3(AsO4)2", "space_group": "P2_1/c", "property": "point defect", "of": {"defect": "Cl on O's site", "site": ["O", "4e", 0.1204, 0.5624, 0.1089]}, "method": {"name": "HSE06 supercell at one k-point, with the atoms held where r²SCAN left them after a search in PBEsol, and corrected for its size", "program": "VASP 6.6.1, with our DFT code for the band gap and the permittivities, and pydefect 0.10.1 for the correction"}, "notes": ["Only the nearest neighbours are listed, so longer bonds may be left out.", "The remaining notes are on the crystal's structure and ground state.", "The gap of an oxide of Zn, Cd, In or tetravalent Sn in r²SCAN is often half the real one."], "caution": "Some of these results are doubtful; see the notes after them.", "structure": {"cell": {"a": 9.283, "b": 12.048, "c": 6.634, "beta": 98.36}, "sites": [["Cd", "4e", 0.0513, 0.1165, 0.1557], ["Cd", "4e", 0.2817, 0.0809, 0.666], ["Cd", "4e", 0.356, 0.692, 0.6305], ["As", "4e", 0.082, 0.6366, 0.8922], ["As", "4e", 0.3931, 0.0877, 0.187], ["O", "4e", 0.0764, 0.2043, 0.5972], ["O", "4e", 0.0787, 0.5669, 0.6697], ["O", "4e", 0.1204, 0.5624, 0.1089], ["O", "4e", 0.2115, 0.7345, 0.8759], ["O", "4e", 0.2644, 0.0761, 0.9812], ["O", "4e", 0.2921, 0.1341, 0.3617], ["O", "4e", 0.47, 0.5383, 0.7518], ["O", "4e", 0.477, 0.6813, 0.3457]], "relaxed_in": "r²SCAN", "starting_structure": "a measured one from the Crystallography Open Database"}, "values": {"host_band_gap_eV": 3.5, "stable_charges": [1, -1], "transition_levels": [{"charges": "+1/-1", "above_valence_band_eV": 3.15, "below_conduction_band_eV": 0.35}]}, "ground_state": {"method": "r²SCAN", "program": "our DFT code", "energy_above_hull_meV_per_atom": 0, "magnetic_order": "none"}, "notes_on_the_results": {"notes": ["Charges from +1 to −1 were calculated, in a supercell of 104 atoms whose images lie 10.6 Å apart. There, at one mean-value k-point, away from Γ, VASP relaxed twelve defect structures with PBEsol, and then, with r²SCAN, the best at each charge that the defect held. A relaxation stops, often at its first step in the second functional, once it is predicted to gain under 4 meV more in the first or 8 meV in the second, and that gain is counted. One that runs out of steps may have up to 50 meV left. The size correction (after Kumagai and Oba) uses a static permittivity of 10.3 to 11.6 by axis. Of three sites it is on the one that is lowest at a charge of +1, by 0.46 and 0.68 eV in PBEsol. Its other charges were started only there, and on another site its levels may differ. Of the eight sites that O has, only three were calculated.", "VASP then ran HSE06 on three of the defect's structures and on the perfect cell, with the atoms held. Those are the states that were stable in r²SCAN or might become so, and the hybrid hasn't tested any other charge. The valence-band top is the perfect cell's highest level, moved by r²SCAN's step from its k-point to the true top, and the gap of 3.5 eV is HSE06's by our DFT code.", "As the Fermi level rises through the gap, the defect's charge goes from +1 to −1. (+1/−1) lies 3.15 eV above the valence-band top and 0.35 eV below the conduction-band bottom. It takes more than one electron at once (negative U), and there the charge 0 lies 0.31 eV higher by a hydrogen-like estimate.", "Counting from the valence-band top, the study from r²SCAN's energies, in the same gap, has (+1/−1) at 3.03 eV.", "At a charge of +1, it has 1 As at 2.16 Å, where O had 1 As at 1.69 Å and 1 Cd at 2.28 Å (of which 1 Cd is now 2.97 Å away), and lies 0.5 Å off the site, and one Cd atom has moved 1.0 Å away from the defect's site. At a charge of −1, it has 3 Cd at 2.57 to 2.98 Å, 4 O at 2.86 to 2.96 Å and 1 As at 2.92 Å, where O had 1 As at 1.69 Å, 2 Cd at 2.28 to 2.47 Å and 1 O at 3.07 Å, and lies 1.5 Å off the site, and one O atom has moved 1.0 Å away from the defect's site.", "HSE06 often makes so wide a gap too narrow, by a few tenths of an eV or, in the widest, by over 2 eV, so levels may lie further from one edge or both than is given, and one just inside the true gap may be missed."], "on_the_method": {"known_error": "Twenty donors' levels were 0.13 eV from measured ones on average, but the eight deeper than 0.1 eV were 0.3 off and the worst 1.2."}}, "run_times": {"this_property": ["Our DFT code, r²SCAN single point (52 atoms, 12 k-points): 28 s on 4 vCPUs (AMD EPYC).", "Our DFT code, HSE06 single point with band energies (52 atoms, 12 k-points, bands at 1 k-point): 5.1 min on 32 vCPUs (AMD EPYC).", "Our DFT code, r²SCAN single point with band energies (52 atoms, 45 k-points, bands at 4 k-points): 31 s on 16 vCPUs (AMD EPYC).", "Our DFT code, r²SCAN DFPT Γ-point phonons, permittivity and Born charges with their ground state (52 atoms, 24 k-points, further k-points of its own for the field's response): 10 min on 16 vCPUs (AMD EPYC).", "pydefect, finite-size charge corrections, 13 runs: 2 to 3 s each on 4 vCPUs (AMD EPYC), summing to 34 s.", "Its runs, timed or not, include those on the perfect crystal, and the semilocal search for the defect's structures."]}}